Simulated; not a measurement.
{"formula": "FrCmS2", "space_group": "R-3m", "property": "band gap", "method": {"name": "HSE06, without phonons or spin–orbit coupling, but for the values that name the coupling", "program": "dft", "known_error": "We have no test on such magnets, and in our tests on four magnetic dioxides of actinides HSE06 missed the measured gap by 0.3 eV on average."}, "notes": ["Whether the gap is direct is judged in the zone of the magnetic cell, which is twice as large as the crystal's primitive cell and folds its bands.", "That is with the moments along c, and is only an estimate, since a magnet's band edges may be other states in the two methods.", "The remaining notes are on the crystal's structure and ground state.", "Nearly all the compounds of Cm and Fr from which the hull is built are copies of like elements' compounds, so a missing competing phase is likelier than usual.", "r²SCAN+rVV10 can choose the wrong magnetic order, or give one to a crystal that really has none."], "structure": {"cell": {"a": 4.161, "c": 24.568}, "sites": [["Fr", "3a", 0, 0, 0], ["Cm", "3b", 0, 0, 0.5], ["S", "6c", 0, 0, 0.2272]], "relaxed_in": "r²SCAN+rVV10", "starting_structure": "a guess, made by putting other elements into another crystal's structure, with its cell estimated from like compounds, by learned potentials and a fit to DFT's volumes"}, "values": {"band_gap_eV": 2.9, "gap_type": "indirect", "least_direct_gap_eV": 2.95, "band_gap_with_spin_orbit_eV": 2.7}, "ground_state": {"method": "r²SCAN+rVV10", "program": "dft", "energy_above_hull_meV_per_atom": 0, "band_gap_eV": 2.27, "band_gap_with_spin_orbit_eV": 2.07, "magnetic_order": "antiferromagnetic"}, "notes_on_the_results": {"notes": ["The gap with spin–orbit coupling is HSE06's, less the 0.20 eV that the coupling takes from the gap in r²SCAN+rVV10 on this structure."]}, "run_times": {"this_property": ["HSE06 single point with band energies (8 atoms, 30 k-points, bands at 3 k-points, spin-polarised): 5.0 min on 16 vCPUs (Intel Xeon)."]}}